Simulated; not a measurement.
{"formula": "Bi2S3", "space_group": "Pnma", "property": "the band gap in the modified Becke–Johnson potential, a semilocal stand-in for a hybrid", "method": {"name": "the mBJ potential, starting from the crystal as relaxed in r²SCAN+rVV10", "program": "VASP 6.6.1", "run_in": "mBJ", "in_general": "Tran and Blaha's potential (2009) is made for gaps. It is self-consistent on the ground state's structure and magnetic order, without spin–orbit coupling. In our tests against measured gaps, it erred by 0.2 eV without bias for 29 common s–p semiconductors, where r²SCAN was 0.55 too low. mBJ averaged 0.7 too low for wide-gap insulators, 0.4 for empty d shells and 1.3 for copper(I). Open d shells can be far off. VASP gives the potential and its levels, and our own scripts find the band edges.", "caveats": ["The authors of mBJ fitted its two parameters to the measured band gaps of 23 solids, and this crystal may have been among them."]}, "values": {"band_gap_in_mBJ_in_eV": 1.94, "excess_of_the_least_direct_gap_over_the_band_gap_in_mBJ_in_eV": 0.05}, "structure": {"cell": {"a": 11.361, "b": 3.987, "c": 11.076}, "sites": [["Bi", "4c", 0.0132, 0.25, 0.1742], ["Bi", "4c", 0.3393, 0.25, 0.9672], ["S", "4c", 0.0491, 0.25, 0.6286], ["S", "4c", 0.2141, 0.25, 0.3067], ["S", "4c", 0.3784, 0.25, 0.5573]], "relaxed_in": "r²SCAN+rVV10", "starting_structure": "a measured one from the Crystallography Open Database"}, "notes_on_the_results": {"notes": ["Band gap in mBJ, by VASP, on the structure that r²SCAN+rVV10 gave: 1.94 eV, indirect, from a point near k = (0.33, 0, 0) to a point near k = (0, 0, 0.15). At their nearest, the two edges' k-points lie 0.20 Å⁻¹ apart. The least direct gap is 1.99 eV, at a point near k = (0, 0, 0.18). Here k is in the reciprocal axes of the conventional cell.", "The potential's strength c, which follows from the cell's mean of |∇ρ|/ρ, is 1.24. Becke and Johnson's own potential has c = 1.", "Band gap in r²SCAN+rVV10 itself, by our DFT code in the ground state: 1.60 eV, indirect, from a point near k = (0.33, 0, 0) to Γ."]}, "run_times": {"this_calculation": ["VASP, mBJ ground state and band-edge search (20 atoms, 20 k-points): 30 min on 16 vCPUs (Intel Xeon)."]}}